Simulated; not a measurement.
{"formula": "Ho5Rh3", "space_group": "P6_3/mcm", "property": "magnetic ground state among collinear orders", "method": {"name": "r²SCAN", "program": "our DFT code", "known_error": "On metals with no moment on V to Ni or in an f shell in our tests, it told rightly whether a magnet has a net moment or is an antiferromagnet in 4 of 7, gave moments to 7 of 18 that have no magnetic order, and made weak magnets' moments several times too large. Its competing phases and elements may have used any of our builds. Put on one zero, their energies agreed within 0.13 meV per atom in nine of ten, but about one magnetic run in fifty ended in another state."}, "notes": ["The moments are spins alone, and a site's is that within a sphere whose radius is about 0.4 of its atom's shortest bond.", "A label such as Ho2 counts that element's sites, in the structure's order.", "The polarisation is averaged over about 0.1 eV.", "A real form can lie above another if it is made at high pressure or temperature. DFT can also misrank two forms, as r²SCAN puts rutile above anatase, and hcp Co above bcc.", "Ho is calculated as trivalent, with its 4f electrons held in the core, so their moment and levels are left out. Its PAW file is pslibrary's, regenerated with an added f projector that was set by agreement with VASP."], "caution": "Some of these results are doubtful; see the notes after them.", "values": {"magnetic_order_without_4f_moments": "ferromagnetic", "kind_of_order_is_decided_in_this_method": false, "net_moment_without_4f_moments_μB_per_formula_unit": 0.57, "magnetisation_without_4f_moments_T": 0.037, "site_moments_without_4f_moments_μB": {"Ho2": 0.03, "Rh": 0.03}, "spin_polarisation_at_fermi_level_percent_without_4f_moments": 10, "list_of_orders": [{"order": "parallel spins", "energy_meV_per_magnetic_atom": 0}, {"order": "no moments", "energy_meV_per_magnetic_atom": 2.1}]}, "structure": {"cell": {"a": 8.17, "c": 6.231}, "sites": [["Ho", "4d", "1/3", "2/3", 0], ["Ho", "6g", 0.2537, 0, 0.25], ["Rh", "6g", 0.6046, 0, 0.25]], "relaxed_in": "r²SCAN", "starting_structure": "a measured one from the Crystallography Open Database"}, "ground_state": {"method": "r²SCAN", "program": "our DFT code", "energy_above_hull_meV_per_atom": 35}, "notes_on_the_results": {"notes": ["By their coarse meshes of k-points, the list's energies can be several meV off.", "The crystal lies 35 meV per atom above another structure of this formula, one built by analogy with a form of Ho₅Ir₃, in space group P4/ncc.", "The magnetic order is undecided, since the lowest states are too close to rank with confidence. One of them has no moments, and the values are for another. DFT often gives a metal weak moments, outside its 4f shells, that the real one lacks, so this one's may not be real. In the real crystal, ordered 4f spins can induce such weak moments, and set their order.", "This is the lowest state found from eight collinear starts. The list's distances and energies, per Ho or Rh atom, are from rougher runs with fewer k-points, on the structure relaxed from parallel spins. With the two compared states relaxed and with the full k-points, the best other state lies 0.1 meV per Ho or Rh atom higher."]}}